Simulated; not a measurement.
{"material": "amorphous Hf₅₃Si₂₄Al₂₃ oxide", "nominal_atomic_percent": {"Al": 7.97, "Hf": 18.37, "O": 65.34, "Si": 8.32}, "how_its_cells_were_made": "The learned potential PET-MAD-S 1.6 cooled 6 melts of about 99 atoms (starting temperature 4300 to 4500 K) at 95 to 99 K/ps, with its pressure corrected to DFT's, to 45% of their starting temperature, and then to 300 K in a few ps. VASP, in r²SCAN+rVV10 without spin, then relaxed each glass's atoms and volume at 0 K. Springs kept the hot anions from pairing. So fast a quench leaves more disorder than a real glass has, and the composition may really crystallise or unmix.", "cell": "Number 6 of 6. One cell's values scatter about the glass's.", "atoms_in_the_cell": {"Al": 8, "Hf": 18, "O": 64, "Si": 8}, "structure": {"method": "A learned potential's quench, last relaxed in r²SCAN+rVV10 by our DFT code.", "cubic_cell_side_angstrom": 10.738, "positions_angstrom": {"Al": [[10.03, 2.99, 6.05], [0.1, 6.55, 2.14], [5.81, 6.45, 7.22], [3.27, 4.93, 8.38], [5.78, 3.42, 8.2], [8.91, 10.52, 5.9], [2.04, 2.57, 4.03], [8.27, 7.94, 1.13]], "Hf": [[1.71, 10.21, 5.48], [10.02, 0.37, 10.01], [7.45, 9.5, 8.8], [7.1, 2.27, 5.09], [7.63, 5.73, 9.47], [4.77, 7.78, 9.68], [0.22, 5.56, 7.79], [10.62, 9.58, 2.9], [5.38, 10.2, 4.79], [4.04, 0.43, 9.71], [4.53, 4.86, 4.16], [3.8, 1.89, 6.35], [1.78, 1.23, 1.29], [6.14, 5.22, 1.48], [1.45, 2.33, 8.84], [6.94, 1.97, 10.43], [3.21, 7.21, 6.19], [5.16, 2.23, 2.48]], "O": [[5.42, 1.15, 0.72], [0.26, 10.57, 1.19], [7.44, 8.27, 2.64], [0.9, 7.62, 3.36], [0.01, 1.12, 8.29], [3.32, 6.21, 9.77], [8.57, 9.45, 7.23], [7.92, 6.43, 4.53], [7.15, 0.15, 5.45], [9.91, 7.96, 1.73], [0.38, 1.98, 10.6], [6.99, 1.39, 3.08], [4.83, 10.09, 2.91], [1.32, 6.15, 0.97], [10.47, 9.87, 5.19], [3.89, 10.55, 6.05], [4.44, 4.24, 2.17], [8.54, 1.25, 0.85], [5.48, 9.83, 9.02], [5.64, 5.99, 10.55], [6.19, 3.73, 3.95], [5.35, 1.94, 9.05], [3.2, 8.12, 2.12], [5.83, 2.76, 6.6], [5.16, 8.7, 0.65], [6.71, 3.36, 1.18], [4.51, 7.64, 7.57], [6.68, 7.43, 8.72], [8.54, 3.96, 5.59], [6.07, 8.29, 4.96], [1.93, 1.47, 5.48], [9.07, 1.56, 5.86], [2.25, 5.8, 7.14], [7.21, 3.74, 9.22], [0.97, 2.79, 2.49], [3.19, 3.29, 7.78], [2.85, 0.87, 8.12], [9.09, 0.03, 3.18], [8.04, 0.68, 9.23], [2.93, 6.24, 4.12], [5.07, 5.05, 8.17], [9.11, 2.7, 3.04], [2.82, 1.96, 10.45], [7.95, 6.22, 0.72], [5.74, 6.38, 3.12], [2.9, 8.62, 4.72], [9.51, 5.7, 9.1], [9.94, 6.06, 6.2], [8.35, 9.01, 10.48], [10.2, 5.09, 2.76], [7.43, 5.76, 7.06], [0.35, 3.4, 4.68], [3.3, 3.48, 4.92], [0.18, 3.6, 7.44], [5.08, 1.52, 4.59], [3.02, 8.95, 9.47], [0.41, 9.58, 9.37], [3.19, 10.45, 0.85], [1.56, 4.62, 9.41], [1.05, 7.13, 9.17], [3.17, 1.85, 2.75], [1.79, 8.65, 7.11], [1.59, 10.44, 3.46], [4.89, 6.0, 5.77]], "Si": [[1.57, 8.7, 8.77], [8.47, 1.31, 2.45], [4.13, 9.39, 1.66], [1.77, 6.05, 10.22], [10.45, 3.58, 3.16], [6.82, 7.41, 3.83], [8.45, 5.59, 5.8], [2.5, 7.64, 3.46]]}}, "density": {"method": "The volume that VASP's r²SCAN+rVV10 gave after the learned potential's quench.", "known_error": "It was 4% from the measured density (root mean square) in 45 oxide glasses and dense films.", "g_per_cm3": 6.27}, "thermal_conductivity": {"method": "Calculated by the harmonic theory of Allen and Feldman, in r²SCAN+rVV10 without spin, by our plane-wave PAW DFT code. That relaxed the cell's atoms again at its volume, to 0.003 eV/Å, and found its force constants by perturbation theory, at 500 eV and Γ. They were interpolated to 4×4×4 wavevectors, with the long-ranged forces of the Born charges. A mode's diffusivity sums its couplings to the others by the heat flux, and we gave that sum's delta function a Gaussian's standard deviation of 1.3 meV, which is four spacings of the lower half of the modes. The modes have Bose–Einstein statistics, and the structure is frozen at every temperature. Anharmonicity, the long free paths of sound waves, any electrons' heat and a film's interfaces are left out.", "known_error": "It usually reads low, and it failed its check on films. For about 55 bulk oxide glasses at room temperature, it gave a median 0.8 of the measured value, and 0.65 to 1.1 for eight in ten. About a quarter of those were measured as diffusivities, which we multiplied by our own heat capacities. For 19 oxide and nitride films the median was 0.8 too, but that range was 0.5 to 1.6, and it predicted the changes between one laboratory's films no better than assuming none. In–Zn and In–Ga–Zn oxides read 0.45 to 0.75, and no oxide of Hf or Zr could be checked. Other temperatures are nearly unchecked, and the cold values can be much lower still, as Si₃N₄'s was at 100 K.", "at_300_k_w_per_m_k": 0.718, "along_x_y_and_z_at_300_k_w_per_m_k": [0.731, 0.694, 0.729], "by_temperature_w_per_m_k": {"100 K": 0.341, "150 K": 0.479, "200 K": 0.583, "250 K": 0.661, "300 K": 0.718, "400 K": 0.792, "500 K": 0.835, "600 K": 0.862}}, "dielectric_response": {"method": "Perturbation theory in r²SCAN+rVV10 by our DFT code, on a shifted 2×2×2 mesh, with the ions' part from the harmonic modes at Γ. One soft mode can dominate that part in a cell.", "known_error": "These weren't themselves checked against measurements. In 356 oxide cells both constants were a median 2% above those of a method in VASP, whose static constant erred by about 25% against measured oxides. That one was 1.6 to 1.8 times too high for five of nine films with much La or Zr, and only 0.4 to 0.6 of the four highest measured constants, those of Nb₂O₅, SrTa₂O₆, LaLuO₃ and a bismuth borate.", "electronic_dielectric_constant": 3.38, "static_dielectric_constant": 10.7, "mean_born_charges_e": {"Al": 2.93, "Hf": 4.61, "O": -2.1, "Si": 3.46}}, "run_times": ["r²SCAN+rVV10 relaxation, perturbation theory with a field and Allen–Feldman sums in our DFT code (98 atoms): 650 s on 16 vCPUs (AMD EPYC)."]}